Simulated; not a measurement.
{"formula": "AgRuO3", "space_group": "R-3", "property": "altermagnetism and spin splitting", "method": {"name": "r²SCAN", "program": "dft", "known_error": "Its classing of a given order agreed with a second analysis for all 137 antiferromagnets in our tests, so it is as sure as the calculated order and structure."}, "notes": ["The remaining notes are on the crystal's structure and ground state.", "r²SCAN can choose the wrong magnetic order, or give one to a crystal that really has none."], "caution": "The crystal's structure or ground state is in some doubt; see the notes after the results.", "structure": {"cell": {"a": 5.244, "c": 15.988}, "sites": [["Ag", "6c", 0, 0, 0.1382], ["Ru", "6c", 0, 0, 0.3377], ["O", "18f", 0.0065, 0.3843, 0.9334]], "relaxed_in": "r²SCAN", "starting_structure": "a calculated one from the Open Quantum Materials Database"}, "values": {"is_altermagnet": false, "largest_spin_moment_within_a_sphere_μB": 1.34}, "ground_state": {"method": "r²SCAN", "program": "dft", "energy_above_hull_meV_per_atom": 0, "magnetic_order": "antiferromagnetic"}, "notes_on_the_results": {"notes": ["In the calculated order, spins are opposed in all of the Ru–Ru pairs at 3.03 Å. The real crystal's pattern can be another.", "It isn't an altermagnet, since an inversion takes one spin's atoms to the other's, which makes the two spins' bands the same at every k-point. None of the orders that were searched is one.", "The remaining notes are on the crystal's structure and ground state.", "Without a U, the gap in r²SCAN of a compound with moments on an open d shell can be several times too narrow.", "The ground state leaves out spin–orbit coupling, which is strong on Ru, and can change or remove the moments, and with them the order and any gap."]}}